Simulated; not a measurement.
{"formula": "RhPd6Zn5", "space_group": "Cmmm", "property": "plasma frequency and Fermi velocity", "method": {"name": "r²SCAN", "program": "The DFT code and BoltzTraP2 26.3.1", "known_error": "In our tests on 28 metals, its plasma frequencies missed the measured ones by 13% in the median and were mostly too high, most of all in the magnets Fe and FeSn, at 1.7 and 2.6 times the measured."}, "notes": ["BoltzTraP2 interpolated the bands from 551 irreducible k-points. The sums over the Fermi surface are at 300 K, without spin–orbit coupling. The plasma frequency is Drude's, unscreened. All electrons are taken to have one mean free path λ, which isn't calculated. Correlations that make electrons heavier are left out."], "values": {"plasma_frequency_eV": 3.88, "rms_fermi_velocity_1e5_m_per_s": 4.3, "resistivity_times_mean_free_path_1e-16_ohm_m2": 16.0, "lowest_plasma_frequency_eV": 3.17, "highest_plasma_frequency_eV": 4.34, "resistivity_times_mean_free_path_along_best_axis_1e-16_ohm_m2": 12.7, "resistivity_times_mean_free_path_along_worst_axis_1e-16_ohm_m2": 24.4}, "structure": {"cell": {"a": 4.064, "b": 12.245, "c": 6.796}, "sites": [["Rh", "2a", 0, 0, 0], ["Pd", "4l", 0, 0.5, 0.2687], ["Pd", "8n", 0, 0.17, 0.2541], ["Zn", "2d", 0, 0, 0.5], ["Zn", "4i", 0, 0.3458, 0], ["Zn", "4j", 0, 0.3331, 0.5]], "relaxed_in": "r²SCAN", "starting_structure": "a calculated one from the Alexandria database"}, "ground_state": {"method": "r²SCAN", "program": "dft", "energy_above_hull_meV_per_atom": 63, "magnetic_order": "none"}, "notes_on_the_results": {"notes": ["The plasma frequency is 4.34 eV along a, 4.04 along c and 3.17 along b, with a root mean square of 3.88. On their own k-mesh, these sums have 0.44 states per eV and atom at the Fermi level.", "The resistivity times λ is 12.7 × 10⁻¹⁶ Ω m² along a, 14.6 along c and 24.4 along b, with a harmonic mean of 16.0."]}, "run_times": {"this_property": ["r²SCAN single point with band energies, 5 runs (12 atoms, 300 k-points): from 8 s (bands at 88 k-points) to 27 s (bands at 551 k-points) on 16 vCPUs, summing to 90 s.", "BoltzTraP2, band interpolation and Boltzmann transport, 3 runs (12 atoms, 7 bands): from 5 s (228 irreducible k-points) to 7 s (551 irreducible k-points) on 4 vCPUs (Intel Xeon), summing to 18 s.", "Together these used 25 vCPU-minutes."]}}